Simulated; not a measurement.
{"formula": "SrPtZn2Ga", "space_group": "Imm2", "property": "optical response and colour of a metal", "method": {"name": "r²SCAN", "program": "dft", "known_error": "In our tests on 21 metals, its reflectance near 633 nm missed the measured one by 4 percentage points in the median, but by 19 to 28 in copper, TiN and AuAl₂, and in an earlier test by 38 in VN."}, "notes": ["The spectrum is that of independent particles, without local fields or spin–orbit coupling. The free electrons' damping isn't calculated, but taken as 0.1 eV. The transitions between bands are smeared by 0.1 eV, and their lifetimes, which would smooth peaks and dips, are left out.", "A reflectance is a flat surface's at normal incidence, and the colour is that of its mirror reflection in daylight. They and ε are means over polarisations. The film is free-standing and has that mean ε, and the sunlight is AM1.5G. The sphere is far smaller than the wavelength, and a value for a range is a mean over photon energy.", "The lowest plasmon is taken as the first energy at which ε₁ rises through zero with an ε₂ under 2, or under 5 if that zero is sharp. The strongest peak of energy loss can lie far higher. Over 8 eV ε₁ often grazes zero, so the plasmon can be many eV wide, and another zero could have counted. Its energy hasn't been tested against measurement."], "values": {"unscreened_plasma_energy_of_free_electrons_eV": 5.48, "least_unscreened_plasma_energy_over_polarisations_eV": 4.69, "polarisation_of_plasmon_and_onset": "along a", "lowest_plasmon_eV": 11.78, "interband_onset_eV": null, "reflectance_percent": {"450 nm": 56, "550 nm": 61, "633 nm": 65, "650 nm": 66}, "permittivity_at_633_nm": {"ε1": -9.8, "ε2": 12}, "interband_ε2": {"0.5 eV": 78, "0.75 eV": 51, "1 eV": 36, "1.25 eV": 24, "1.5 eV": 18, "2 eV": 12, "3 eV": 6.7, "5 eV": 5.6}, "plasmonic_quality_−ε1/ε2_at_633_nm": 0.8, "colour_CIELAB": {"L*": 83, "a*": 2, "b*": 5, "C*": 6}, "sunlight_absorbed_by_an_opaque_piece_percent": 31, "daylight_through_a_10_nm_film_percent": 36, "width_of_hyperbolic_range_eV": 0.0, "absorption_of_a_small_sphere_in_water_um2_per_um3": {"400 to 700 nm": 27, "700 to 1350 nm": 4.5}, "mean_interband_ε2_from_800_to_2500_nm": 39}, "structure": {"cell": {"a": 4.392, "b": 4.406, "c": 10.292}, "sites": [["Sr", "2a", 0, 0, 0], ["Pt", "2b", 0, 0.5, 0.2466], ["Zn", "2a", 0, 0, 0.3731], ["Zn", "2b", 0, 0.5, 0.751], ["Ga", "2a", 0, 0, 0.6274]], "relaxed_in": "r²SCAN", "starting_structure": "a calculated one from the Alexandria database"}, "ground_state": {"method": "r²SCAN", "program": "dft", "energy_above_hull_meV_per_atom": 78, "magnetic_order": "none"}, "notes_on_the_results": {"notes": ["The free electrons' plasma energy is 5.48 eV (6.0 along a, 5.7 along b and 4.7 along c). The plasmon is given for light polarised along a, where the crystal conducts best. That polarisation's ε₁ first rises through zero at 4.76 eV, but with an ε₂ of 4.9 that is too damped to count as a plasmon. With such a loss a zero counts only if its width is under a fifth of its energy, and this one's width is more than that energy. The lowest zero that is sharp, or has little loss, is the plasmon at 11.78 eV.", "Up to 8 eV, the mean ε₂ of the transitions between bands has local peaks of 79 at 0.5 eV and 6.8 at 4.2 eV. For light polarised along a, the ε₂ of the transitions between bands is already over 1 at 0.3 eV, the lowest energy that is looked at, so no onset is given. A clear window, in which it stays under 1 just above the plasmon, is looked for only where the plasmon lies under 5 eV.", "At 633 nm, by axis, ε is −14 + 11i along a, −10 + 16i along b and −5.1 + 10i along c. Depending on the polarisation, it reflects 75% along a, 65% along b and 56% along c, a contrast of 20 points by the unrounded values.", "The absorption of a small sphere of it in water has no strong, clear peak between 0.5 and 5 eV, but rises to 73 μm² per μm³ by 5 eV. The sphere's plasmon needs ε₁ near −3.5 and a small ε₂.", "From 3.26 eV to 4.25 eV, ε₁ is negative for one polarisation and positive for another, and that is the widest of several such stretches. But to count as hyperbolic it has to be larger in size than ε₂ in both, and no such range is 0.05 eV wide. Within that stretch it comes nearest at 3.66 eV, where ε is −2.3 + 4.8i along a, −3.1 + 5.7i along b and 2.6 + 4.7i along c."]}, "run_times": {"this_property": ["r²SCAN single point with independent-particle optics (5 atoms, 600 k-points, 74 bands, k·p interpolation between the k-points): 80 s on 4 vCPUs (AMD EPYC)."]}}